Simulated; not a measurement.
{"formula": "Fr3CrF6", "space_group": "Fm-3m", "property": "magnetic ground state among collinear orders", "method": {"name": "r²SCAN+U (U = 1 eV on Cr)", "program": "dft", "known_error": "On oxides and halides with a U in our tests, it told rightly whether a magnet has a net moment or is an antiferromagnet in 158 of 184, missed measured ordered moments by 0.3 μB on average, and gave an order to 10 of 11 that really have none."}, "notes": ["The moments are spins alone, and a site's is that within a sphere whose radius is about 0.4 of its atom's shortest bond.", "The values with spin–orbit coupling rest on a further run, with no atom moved and the spins started along c. All the others leave it out.", "Nearly all the compounds of Fr from which the hull is built are copies of like elements' compounds, so a missing competing phase is likelier than usual.", "In our tests on five chlorides and bromides, the gap in r²SCAN with a U was up to 1.5 eV too narrow. We have tested no fluoride, whose gap may be several eV too narrow."], "caution": "Some of these results are doubtful; see the notes after them.", "values": {"magnetic_order": "ferromagnetic", "kind_of_order_is_decided_in_this_method": false, "net_moment_μB_per_formula_unit": 3.0, "magnetisation_T": 0.16, "site_moments_μB": {"Cr": 2.42}, "with_spin_orbit": {"sizes_of_spin_moments_μB": {"Cr": 2.42}, "net_spin_moment_μB_per_formula_unit": 3.0}, "without_it_on_the_same_k_points": {"sizes_of_spin_moments_μB": {"Cr": 2.42}, "net_spin_moment_μB_per_formula_unit": 3.0}, "list_of_orders": [{"order": "spins opposed in half of the Cr–Cr pairs at 6.78 Å", "energy_meV_per_magnetic_atom": -0.2}, {"order": "spins opposed in 2/3 of the Cr–Cr pairs at 6.78 Å", "energy_meV_per_magnetic_atom": 0.0}, {"order": "parallel spins", "energy_meV_per_magnetic_atom": 0}, {"order": "no moments", "energy_meV_per_magnetic_atom": 3901}]}, "structure": {"cell": {"a": 9.582}, "sites": [["Fr", "4a", 0, 0, 0], ["Fr", "8c", 0.25, 0.25, 0.25], ["Cr", "4b", 0.5, 0.5, 0.5], ["F", "24e", 0.2996, 0, 0]], "relaxed_in": "r²SCAN+U (U = 1 eV on Cr)", "starting_structure": "a guess, made by putting other elements into another crystal's structure, with its cell estimated from like compounds, by learned potentials and a fit to DFT's volumes"}, "ground_state": {"method": "r²SCAN+U", "program": "dft", "energy_above_hull_meV_per_atom": 0}, "notes_on_the_results": {"notes": ["By their coarse meshes of k-points, the list's energies can be several meV off.", "The lowest orders that were compared lie within 1 meV per magnetic atom of each other, so in this method the crystal would order only below about 10 K, if at all, unless other pairs of spins couple more strongly.", "The magnetic order is undecided, since the lowest states are too close to rank with confidence. One of them has opposed spins and no net moment, and the values are for another.", "No state is clearly lower than this one, of those found from four collinear starts. The list's distances and energies, per Cr, are from rougher runs with fewer k-points, on the structure relaxed from parallel spins. With the full k-points, and relaxed only where that promised a gain, the best other state lies 0.1 meV per Cr lower. That is so slight that parallel spins are shown by convention. The gap depends on the order: in r²SCAN+U and on the same k-points, another state, with opposed spins and no net moment, has a gap that is 0.12 eV wider. In the list, the state at +3901 is a metal."]}}